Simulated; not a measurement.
{"formula": "RbErCdBr6", "space_group": "P-31c", "property": "refractive index and optical absorption", "method": {"name": "r²SCAN+rVV10 by independent particles, moved to HSE06's gap, without excitons, local fields, phonons or spin–orbit coupling", "program": "our DFT code", "known_error": "We have no test with 4f electrons held in the core, and in our tests on 54 other crystals with direct gaps over 1.2 eV, it missed the refractive index measured below the gap by 3% on average."}, "notes": ["The 4f electrons of Er are held in the core, so every transition from or to them is missing, and the real crystal can absorb light below these onsets.", "The onsets rest on HSE06's gap, which is too narrow in such halides, and leave out excitons, which lower a real edge and so take back part of that error. In our tests on five, that gap lay from 1.5 eV under the measured edge of absorption to 0.3 above it.", "The remaining notes are on the crystal's structure and ground state.", "Er is calculated as trivalent, with its 4f electrons held in the core, so their moment and levels are left out. Its PAW file is pslibrary's, regenerated with an added f projector that was set by agreement with VASP.", "The gap in r²SCAN+rVV10 is usually too narrow, but the 4f levels that are left out, above all Pr's and Tb's, can really lie inside a wide gap, and make the real one narrower still."], "values": {"refractive_index_at_long_wavelengths": 1.78, "electronic_permittivity": 3.18, "refractive_index_at_589_nm": 1.82, "refractive_index_at_589_nm_by_polarisation": {"across c": 1.83, "along c": 1.81}, "birefringence_at_long_wavelengths": 0.019, "birefringence_at_589_nm": 0.023, "abbe_number": 28, "onset_of_direct_absorption_at_1_per_μm_eV": 4.75, "onset_above_band_gap_eV": 0.06, "onset_of_direct_absorption_at_10_per_μm_eV": 5.1, "direct_absorption_at_589_nm_per_μm": 0, "efficiency_of_an_ideal_solar_cell_0.5_μm_thick_by_direct_absorption_percent": 0.0}, "structure": {"cell": {"a": 7.17, "c": 14.541}, "sites": [["Rb", "2b", 0, 0, 0], ["Er", "2c", "1/3", "2/3", 0.25], ["Cd", "2d", "2/3", "1/3", 0.25], ["Br", "12i", 0.001, 0.3755, 0.1391]], "relaxed_in": "r²SCAN+rVV10", "starting_structure": "a calculated one from the Alexandria database"}, "ground_state": {"method": "r²SCAN+rVV10", "program": "our DFT code", "energy_above_hull_meV_per_atom": 26, "magnetic_order_without_4f_moments": "none"}, "notes_on_the_results": {"notes": ["Every transition is moved up by 0.67 eV, which makes the least direct gap 4.69 eV, as in HSE06. That is also its band gap.", "The transition across r²SCAN+rVV10's least direct gap, at Γ, is weak: its Kane energy 2|p|²/m is 0.73 eV, as a mean over polarisations (1.1 across c and 0.00 along c). That is summed over the 2 transitions within about 0.03 eV of the lowest. The first transition at that point whose mean Kane energy is 1 eV or more lies 0.30 eV higher.", "Some polarisation reaches 1 per μm at 4.73 eV, and at 4.98 eV all of them do, a spread of 0.26 eV. By axis, it is first reached at 4.73 eV across c and 4.98 eV along c.", "Up to 12 eV, the mean ε₂, smoothed by 0.1 eV, has peaks of 2.3 at 5.6 eV, 3.4 at 7.1 eV and 5.7 at 8.4 eV."]}, "run_times": {"this_property": ["Our DFT code, HSE06 single point with band energies (18 atoms, 12 k-points, bands at 3 k-points): 2.1 min on 16 vCPUs (Intel Xeon).", "Our DFT code, r²SCAN+rVV10 single point with independent-particle optics (18 atoms, 32 k-points, 202 bands, k·p interpolation between the k-points): 3.1 min on 4 vCPUs (Intel Xeon).", "Our DFT code, r²SCAN+rVV10 single point with independent-particle optics (18 atoms, 32 k-points, 1 k-point for the optics, 61 empty bands): 82 s on 4 vCPUs (Intel Xeon).", "Together these used 51 vCPU-minutes."]}}